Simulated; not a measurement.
{"formula": "MoRh2Pd", "space_group": "Pmmn", "property": "plasma frequency and Fermi velocity", "method": {"name": "r²SCAN", "program": "The DFT code and BoltzTraP2 26.3.1", "known_error": "In our tests on 28 metals, its plasma frequencies missed the measured ones by 13% in the median and were mostly too high, most of all in the magnets Fe and FeSn, at 1.7 and 2.6 times the measured."}, "notes": ["BoltzTraP2 interpolated the bands from 1980 irreducible k-points. The sums over the Fermi surface are at 300 K, without spin–orbit coupling. The plasma frequency is Drude's, unscreened. All electrons are taken to have one mean free path λ, which isn't calculated. Correlations that make electrons heavier are left out."], "values": {"plasma_frequency_eV": 3.87, "rms_fermi_velocity_1e5_m_per_s": 3.36, "resistivity_times_mean_free_path_1e-16_ohm_m2": 12.3, "lowest_plasma_frequency_eV": 2.95, "highest_plasma_frequency_eV": 4.66, "resistivity_times_mean_free_path_along_best_axis_1e-16_ohm_m2": 8.92, "resistivity_times_mean_free_path_along_worst_axis_1e-16_ohm_m2": 19.6}, "structure": {"origin_choice": 2, "cell": {"a": 4.358, "b": 5.536, "c": 4.734}, "sites": [["Mo", "2a", 0.25, 0.25, 0.177], ["Rh", "4e", 0.25, 0.0023, 0.6734], ["Pd", "2b", 0.25, 0.75, 0.1657]], "relaxed_in": "r²SCAN", "starting_structure": "a calculated one from the Alexandria database"}, "ground_state": {"method": "r²SCAN", "program": "dft", "energy_above_hull_meV_per_atom": 41, "magnetic_order": "none"}, "notes_on_the_results": {"notes": ["The plasma frequency is 4.66 eV along a, 3.80 along b and 2.95 along c, with a root mean square of 3.87. On their own k-mesh, these sums have 0.72 states per eV and atom at the Fermi level.", "The resistivity times λ is 8.92 × 10⁻¹⁶ Ω m² along a, 12.3 along b and 19.6 along c, with a harmonic mean of 12.3."]}, "run_times": {"this_property": ["r²SCAN single point with band energies (8 atoms, 360 k-points, bands at 112 k-points): 17 s on 4 vCPUs (AMD EPYC).", "r²SCAN single point with band energies, 7 runs (8 atoms, 360 k-points): from 8 s (bands at 300 k-points) to 17 s (bands at 990 k-points) on 16 vCPUs (AMD EPYC), summing to 87 s.", "BoltzTraP2, band interpolation and Boltzmann transport, 4 runs (8 atoms, 8 bands): from 4 s (112 irreducible k-points) to 23 s (1,980 irreducible k-points) on 4 vCPUs (AMD EPYC), summing to 39 s.", "Together these used 27 vCPU-minutes."]}}